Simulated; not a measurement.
{"material": "amorphous Si₀.₉B₀.₁O₁.₉₅ on 4H-SiC", "family": "amorphous insulators on GaN and silicon carbide", "design": {"channel": "4H-SiC", "host": "Si", "guest": "B", "share": 0.1, "nitrogen": 0}, "what": "one periodic stack of amorphous Si₀.₉B₀.₁O₁.₉₅ and 4H-SiC(0001), with two interfaces", "formula": "B4C120H24O84Si153", "method": "Quenched from the melt with the learned potential PET-MAD, and partly relaxed in r²SCAN with the channel's inner planes held. The barriers use this stack's line-up, HSE06 edges for the channel, and dielectric-dependent PBE0 edges for the vibrating glass. The channel is two mirrored halves, whose backs are capped with hydrogen and face each other across a gap.", "check_against_measurements": {"summary": "Barriers for holes were compared with 18 photoemission values from three groups, mostly of simple oxides on GaN. A change of insulator within one group's values was 0.63 eV off, against 1.03 eV for predicting no change, but among the metal oxides alone it was hardly better than predicting no change. Barriers for electrons failed the same check (1.6 eV off, no better than no change), and oxynitrides, the interface's own dipole and the other properties are unchecked.", "properties": {"barrier for holes": {"bar": "missed, with an error in a change of 0.63 eV, where 0.5 was allowed and predicting no change gives 1.03", "least_change_taken_as_resolved": "0.65 eV"}}, "failed": {"barrier for electrons": "an error in a change of 1.63 eV, against a bar of 0.50 and 1.60 for predicting no change"}}, "known_limit": "Against 12 measured cases on GaN and SiC, ten of this method's conduction edges were within about 0.8 eV, as often high as low. MgO's was about 3 eV too low, and that of an oxide of Al and Ti 1.5 eV too high. So a change in the barrier for electrons between insulators was no better than predicting none.", "caveats": ["By our own rule, a cell is partly crystallised if its cations' strongest Bragg peak is over half a perfect crystal's. Glassy ones have 0.15 to 0.4 of it, and some lie between.", "The hybrid's gaps of these glasses can miss those of real films by about 2 eV either way. Silica's is 9.9 eV against a measured 8.9 (Afanas'ev and Stesmans, 2000), and MgO's barriers on GaN are 2.3 eV for holes and 0.1 for electrons, against a measured 1.2 and 2.8 (Supardan and colleagues, 2019)."], "against_photoemission": "This very pair wasn't compared. In the check's SiO₂ on 4H-SiC, the insulator's conduction edge over the channel's valence edge is 0.13 eV above one group's measured value, and the barrier for holes is 0.88 eV above one group's measured value. This design may miss by another amount.", "quench_ps": 13.8, "partly_crystallised": false, "strongest_bragg_peak_of_the_cations": 0.27, "barriers_ev": {"electrons": 2.964, "holes": 3.919}, "r2scan_gap_at_one_k_point_ev": 3.032, "largest_force_left_ev_angstrom": 0.076, "structure_from_learned_potential": {"lattice_angstrom": [[9.228, 5.328, 0.0], [-9.228, 5.328, 0.0], [0.0, 0.0, 46.923]], "sites_fractional": [["Si", 0.0021, 0.5076, 0.5825], ["Si", 0.1711, 0.8353, 0.5842], ["Si", 0.0001, 0.9998, 0.585], ["Si", 0.1605, 0.3432, 0.5853], ["Si", 0.3348, 0.67, 0.5836], ["Si", 0.3391, 0.1709, 0.5863], ["Si", 0.5026, 0.5039, 0.5832], ["Si", 0.6668, 0.8333, 0.5819], ["Si", 0.4985, 0.9983, 0.5846], ["Si", 0.6724, 0.3401, 0.584], ["Si", 0.8322, 0.6696, 0.5829], ["Si", 0.8383, 0.163, 0.5845], ["C", 0.1697, 0.6701, 0.5695], ["C", 0.3351, 0.0042, 0.5709], ["C", 0.1684, 0.1727, 0.5739], ["C", 0.3329, 0.5017, 0.5715], ["C", 0.5009, 0.8353, 0.57], ["C", 0.5021, 0.3356, 0.5712], ["C", 0.6668, 0.6678, 0.5685], ["C", 0.8354, 0.999, 0.5699], ["C", 0.669, 0.1668, 0.5731], ["C", 0.8355, 0.5052, 0.5698], ["C", 0.0036, 0.8358, 0.5717], ["C", 0.9953, 0.335, 0.5699], ["Si", 0.1673, 0.6674, 0.5299], ["Si", 0.3336, 0.0009, 0.5307], ["Si", 0.1672, 0.1681, 0.5316], ["Si", 0.3329, 0.5002, 0.5307], ["Si", 0.4998, 0.8336, 0.5301], ["Si", 0.5, 0.3334, 0.5307], ["Si", 0.6666, 0.6666, 0.5294], ["Si", 0.8339, 0.9998, 0.53], ["Si", 0.6671, 0.1664, 0.5312], ["Si", 0.8335, 0.5009, 0.53], ["Si", 0.0008, 0.8339, 0.5307], ["Si", 0.9989, 0.3332, 0.5301], ["C", 0.1667, 0.5, 0.5171], ["C", 0.3333, 0.8333, 0.5171], ["C", 0.1667, 1.0, 0.5171], ["C", 0.3333, 0.3333, 0.5171], ["C", 0.5, 0.6667, 0.5171], ["C", 0.5, 0.1667, 0.5171], ["C", 0.6667, 0.5, 0.5171], ["C", 0.8333, 0.8333, 0.5171], ["C", 0.6667, 1.0, 0.5171], ["C", 0.8333, 0.3333, 0.5171], ["C", 0.0, 0.6667, 0.5171], ["C", 0.0, 0.1667, 0.5171], ["Si", 0.1667, 0.5, 0.4767], ["Si", 0.3333, 0.8333, 0.4767], ["Si", 0.1667, 1.0, 0.4767], ["Si", 0.3333, 0.3333, 0.4767], ["Si", 0.5, 0.6667, 0.4767], ["Si", 0.5, 0.1667, 0.4767], ["Si", 0.6667, 0.5, 0.4767], ["Si", 0.8333, 0.8333, 0.4767], ["Si", 0.6667, 1.0, 0.4767], ["Si", 0.8333, 0.3333, 0.4767], ["Si", 0.0, 0.6667, 0.4767], ["Si", 0.0, 0.1667, 0.4767], ["C", 0.1667, 0.6667, 0.4633], ["C", 0.3333, 0.0, 0.4633], ["C", 0.1667, 0.1667, 0.4633], ["C", 0.3333, 0.5, 0.4633], ["C", 0.5, 0.8333, 0.4633], ["C", 0.5, 0.3333, 0.4633], ["C", 0.6667, 0.6667, 0.4633], ["C", 0.8333, 0.0, 0.4633], ["C", 0.6667, 0.1667, 0.4633], ["C", 0.8333, 0.5, 0.4633], ["C", 0.0, 0.8333, 0.4633], ["C", 0.0, 0.3333, 0.4633], ["Si", 0.1667, 0.6667, 0.423], ["Si", 0.3333, 0.0, 0.423], ["Si", 0.1667, 0.1667, 0.423], ["Si", 0.3333, 0.5, 0.423], ["Si", 0.5, 0.8333, 0.423], ["Si", 0.5, 0.3333, 0.423], ["Si", 0.6667, 0.6667, 0.423], ["Si", 0.8333, 0.0, 0.423], ["Si", 0.6667, 0.1667, 0.423], ["Si", 0.8333, 0.5, 0.423], ["Si", 0.0, 0.8333, 0.423], ["Si", 0.0, 0.3333, 0.423], ["C", 1.0, 0.5, 0.4097], ["C", 0.1667, 0.8333, 0.4097], ["C", 0.0, 0.0, 0.4097], ["C", 0.1667, 0.3333, 0.4097], ["C", 0.3333, 0.6667, 0.4097], ["C", 0.3333, 0.1667, 0.4097], ["C", 0.5, 0.5, 0.4097], ["C", 0.6667, 0.8333, 0.4097], ["C", 0.5, 1.0, 0.4097], ["C", 0.6667, 0.3333, 0.4097], ["C", 0.8333, 0.6667, 0.4097], ["C", 0.8333, 0.1667, 0.4097], ["Si", 1.0, 0.5, 0.3694], ["Si", 0.1667, 0.8333, 0.3694], ["Si", 0.0, 0.0, 0.3694], ["Si", 0.1667, 0.3333, 0.3694], ["Si", 0.3333, 0.6667, 0.3694], ["Si", 0.3333, 0.1667, 0.3694], ["Si", 0.5, 0.5, 0.3694], ["Si", 0.6667, 0.8333, 0.3694], ["Si", 0.5, 1.0, 0.3694], ["Si", 0.6667, 0.3333, 0.3694], ["Si", 0.8333, 0.6667, 0.3694], ["Si", 0.8333, 0.1667, 0.3694], ["C", 0.1667, 0.6667, 0.3559], ["C", 0.3333, 0.0, 0.3559], ["C", 0.1667, 0.1667, 0.3559], ["C", 0.3333, 0.5, 0.3559], ["C", 0.5, 0.8333, 0.3559], ["C", 0.5, 0.3333, 0.3559], ["C", 0.6667, 0.6667, 0.3559], ["C", 0.8333, 0.0, 0.3559], ["C", 0.6667, 0.1667, 0.3559], ["C", 0.8333, 0.5, 0.3559], ["C", 0.0, 0.8333, 0.3559], ["C", 0.0, 0.3333, 0.3559], ["H", 0.1667, 0.6667, 0.3331], ["H", 0.3333, 0.0, 0.3331], ["H", 0.1667, 0.1667, 0.3331], ["H", 0.3333, 0.5, 0.3331], ["H", 0.5, 0.8333, 0.3331], ["H", 0.5, 0.3333, 0.3331], ["H", 0.6667, 0.6667, 0.3331], ["H", 0.8333, 0.0, 0.3331], ["H", 0.6667, 0.1667, 0.3331], ["H", 0.8333, 0.5, 0.3331], ["H", 0.0, 0.8333, 0.3331], ["H", 0.0, 0.3333, 0.3331], ["Si", 0.0026, 0.5032, 0.0004], ["Si", 0.1698, 0.8376, 0.0001], ["Si", 0.0043, 0.0082, 0.9976], ["Si", 0.1681, 0.3388, 0.0016], ["Si", 0.3335, 0.6692, 0.0009], ["Si", 0.3349, 0.1666, 0.9996], ["Si", 0.5012, 0.5049, 0.0005], ["Si", 0.6671, 0.8346, 0.0004], ["Si", 0.4991, 0.0029, 0.0005], ["Si", 0.6672, 0.3357, 0.9984], ["Si", 0.829, 0.6708, 0.9984], ["Si", 0.8345, 0.1696, 0.0014], ["C", 0.1671, 0.6703, 0.0139], ["C", 0.3338, 0.0024, 0.0147], ["C", 0.1693, 0.1706, 0.0125], ["C", 0.3355, 0.5038, 0.0144], ["C", 0.5009, 0.8365, 0.0129], ["C", 0.5008, 0.3356, 0.0122], ["C", 0.6669, 0.6692, 0.0146], ["C", 0.8355, 0.0017, 0.0128], ["C", 0.6664, 0.1697, 0.0131], ["C", 0.8339, 0.504, 0.0114], ["C", 0.9999, 0.837, 0.0111], ["C", 0.0, 0.3362, 0.0146], ["Si", 0.1667, 0.6674, 0.0539], ["Si", 0.3333, 0.0003, 0.0541], ["Si", 0.167, 0.1669, 0.0533], ["Si", 0.334, 0.5008, 0.0541], ["Si", 0.5, 0.8337, 0.0536], ["Si", 0.5001, 0.3335, 0.0532], ["Si", 0.6668, 0.6671, 0.054], ["Si", 0.8341, 0.9999, 0.0534], ["Si", 0.6663, 0.1675, 0.0536], ["Si", 0.8332, 0.5008, 0.0529], ["Si", 0.9996, 0.8341, 0.0527], ["Si", 0.9999, 0.3339, 0.0542], ["C", 0.1667, 0.5, 0.067], ["C", 0.3333, 0.8333, 0.067], ["C", 0.1667, 1.0, 0.067], ["C", 0.3333, 0.3333, 0.067], ["C", 0.5, 0.6667, 0.067], ["C", 0.5, 0.1667, 0.067], ["C", 0.6667, 0.5, 0.067], ["C", 0.8333, 0.8333, 0.067], ["C", 0.6667, 1.0, 0.067], ["C", 0.8333, 0.3333, 0.067], ["C", 0.0, 0.6667, 0.067], ["C", 0.0, 0.1667, 0.067], ["Si", 0.1667, 0.5, 0.1073], ["Si", 0.3333, 0.8333, 0.1073], ["Si", 0.1667, 1.0, 0.1073], ["Si", 0.3333, 0.3333, 0.1073], ["Si", 0.5, 0.6667, 0.1073], ["Si", 0.5, 0.1667, 0.1073], ["Si", 0.6667, 0.5, 0.1073], ["Si", 0.8333, 0.8333, 0.1073], ["Si", 0.6667, 1.0, 0.1073], ["Si", 0.8333, 0.3333, 0.1073], ["Si", 0.0, 0.6667, 0.1073], ["Si", 0.0, 0.1667, 0.1073], ["C", 0.1667, 0.6667, 0.1208], ["C", 0.3333, 0.0, 0.1208], ["C", 0.1667, 0.1667, 0.1208], ["C", 0.3333, 0.5, 0.1208], ["C", 0.5, 0.8333, 0.1208], ["C", 0.5, 0.3333, 0.1208], ["C", 0.6667, 0.6667, 0.1208], ["C", 0.8333, 0.0, 0.1208], ["C", 0.6667, 0.1667, 0.1208], ["C", 0.8333, 0.5, 0.1208], ["C", 0.0, 0.8333, 0.1208], ["C", 0.0, 0.3333, 0.1208], ["Si", 0.1667, 0.6667, 0.161], ["Si", 0.3333, 0.0, 0.161], ["Si", 0.1667, 0.1667, 0.161], ["Si", 0.3333, 0.5, 0.161], ["Si", 0.5, 0.8333, 0.161], ["Si", 0.5, 0.3333, 0.161], ["Si", 0.6667, 0.6667, 0.161], ["Si", 0.8333, 0.0, 0.161], ["Si", 0.6667, 0.1667, 0.161], ["Si", 0.8333, 0.5, 0.161], ["Si", 0.0, 0.8333, 0.161], ["Si", 0.0, 0.3333, 0.161], ["C", 1.0, 0.5, 0.1743], ["C", 0.1667, 0.8333, 0.1743], ["C", 0.0, 0.0, 0.1743], ["C", 0.1667, 0.3333, 0.1743], ["C", 0.3333, 0.6667, 0.1743], ["C", 0.3333, 0.1667, 0.1743], ["C", 0.5, 0.5, 0.1743], ["C", 0.6667, 0.8333, 0.1743], ["C", 0.5, 1.0, 0.1743], ["C", 0.6667, 0.3333, 0.1743], ["C", 0.8333, 0.6667, 0.1743], ["C", 0.8333, 0.1667, 0.1743], ["Si", 1.0, 0.5, 0.2146], ["Si", 0.1667, 0.8333, 0.2146], ["Si", 0.0, 0.0, 0.2146], ["Si", 0.1667, 0.3333, 0.2146], ["Si", 0.3333, 0.6667, 0.2146], ["Si", 0.3333, 0.1667, 0.2146], ["Si", 0.5, 0.5, 0.2146], ["Si", 0.6667, 0.8333, 0.2146], ["Si", 0.5, 1.0, 0.2146], ["Si", 0.6667, 0.3333, 0.2146], ["Si", 0.8333, 0.6667, 0.2146], ["Si", 0.8333, 0.1667, 0.2146], ["C", 0.1667, 0.6667, 0.2281], ["C", 0.3333, 0.0, 0.2281], ["C", 0.1667, 0.1667, 0.2281], ["C", 0.3333, 0.5, 0.2281], ["C", 0.5, 0.8333, 0.2281], ["C", 0.5, 0.3333, 0.2281], ["C", 0.6667, 0.6667, 0.2281], ["C", 0.8333, 0.0, 0.2281], ["C", 0.6667, 0.1667, 0.2281], ["C", 0.8333, 0.5, 0.2281], ["C", 0.0, 0.8333, 0.2281], ["C", 0.0, 0.3333, 0.2281], ["H", 0.1667, 0.6667, 0.2509], ["H", 0.3333, 0.0, 0.2509], ["H", 0.1667, 0.1667, 0.2509], ["H", 0.3333, 0.5, 0.2509], ["H", 0.5, 0.8333, 0.2509], ["H", 0.5, 0.3333, 0.2509], ["H", 0.6667, 0.6667, 0.2509], ["H", 0.8333, 0.0, 0.2509], ["H", 0.6667, 0.1667, 0.2509], ["H", 0.8333, 0.5, 0.2509], ["H", 0.0, 0.8333, 0.2509], ["H", 0.0, 0.3333, 0.2509], ["O", 0.1079, 0.7976, 0.6982], ["Si", 0.667, 0.6755, 0.6294], ["O", 0.2334, 0.0365, 0.8786], ["O", 0.0769, 0.0213, 0.8043], ["O", 0.0149, 0.9813, 0.7033], ["O", 0.4995, 0.7396, 0.7685], ["O", 0.8133, 0.4159, 0.8638], ["O", 0.6886, 0.3647, 0.6179], ["O", 0.4118, 0.3101, 0.6708], ["O", 0.6247, 0.6723, 0.9178], ["O", 0.8316, 0.5388, 0.7614], ["O", 0.8125, 0.5037, 0.9166], ["O", 0.5507, 0.8825, 0.8173], ["Si", 0.3377, 0.9987, 0.952], ["O", 0.301, 0.2258, 0.7807], ["Si", 0.1589, 0.1943, 0.798], ["O", 0.3119, 0.6876, 0.8382], ["O", 0.4757, 0.9697, 0.6193], ["Si", 0.4092, 0.3661, 0.7026], ["O", 0.9849, 0.2198, 0.7048], ["O", 0.6461, 0.537, 0.8739], ["Si", 0.1712, 0.5056, 0.9537], ["O", 0.9933, 0.86, 0.8517], ["O", 0.3597, 0.1751, 0.6211], ["Si", 0.9419, 0.0851, 0.6411], ["Si", 0.2182, 0.7632, 0.8473], ["Si", 0.4086, 0.1766, 0.6542], ["O", 0.5091, 0.6185, 0.8148], ["O", 0.8107, 0.6736, 0.6174], ["O", 0.5151, 0.5262, 0.9657], ["O", 0.8327, 0.695, 0.705], ["Si", 0.0602, 0.9784, 0.8771], ["Si", 0.4793, 0.726, 0.8349], ["O", 0.8656, 0.331, 0.6527], ["B", 0.4648, 0.9722, 0.7379], ["O", 0.7087, 0.0033, 0.7703], ["O", 0.7323, 0.714, 0.7767], ["Si", 0.9053, 0.0447, 0.7002], ["O", 0.2199, 0.8819, 0.8247], ["Si", 0.275, 0.8994, 0.6893], ["O", 0.3366, 0.1427, 0.9648], ["Si", 0.9491, 0.2917, 0.8007], ["O", 0.8379, 0.1727, 0.9674], ["Si", 0.5455, 0.5975, 0.8876], ["O", 0.3814, 0.466, 0.8935], ["O", 0.8353, 0.003, 0.6679], ["Si", 0.0565, 0.2345, 0.8498], ["Si", 0.7166, 0.4449, 0.8866], ["O", 0.5824, 0.3061, 0.7745], ["Si", 0.1206, 0.3203, 0.684], ["O", 0.9662, 0.7435, 0.8007], ["Si", 0.2097, 0.383, 0.9012], ["O", 0.3434, 0.9915, 0.9183], ["O", 0.6613, 0.8166, 0.9656], ["Si", 0.754, 0.3983, 0.7824], ["O", 0.6699, 0.6821, 0.663], ["O", 0.333, 0.6863, 0.6185], ["O", 0.5423, 0.7166, 0.866], ["O", 0.4088, 0.2691, 0.7295], ["B", 0.2887, 0.9585, 0.8913], ["O", 0.0257, 0.5046, 0.9655], ["O", 0.878, 0.0881, 0.9239], ["O", 0.9895, 0.9944, 0.6201], ["Si", 0.7195, 0.3415, 0.6507], ["Si", 0.3322, 0.8264, 0.6326], ["O", 0.3578, 0.9491, 0.7195], ["Si", 0.5465, 0.897, 0.7828], ["O", 0.1941, 0.2739, 0.8289], ["O", 0.3135, 0.6501, 0.9661], ["O", 0.1228, 0.4591, 0.6687], ["O", 0.5918, 0.2985, 0.904], ["O", 0.5992, 0.0153, 0.7265], ["Si", 0.9164, 0.4969, 0.8364], ["O", 0.014, 0.0937, 0.8682], ["O", 0.159, 0.2296, 0.918], ["Si", 0.5588, 0.6377, 0.7813], ["O", 0.7759, 0.2359, 0.9242], ["Si", 0.0319, 0.4203, 0.6391], ["O", 0.2908, 0.0335, 0.6706], ["O", 0.4403, 0.9458, 0.7669], ["O", 0.0577, 0.253, 0.7825], ["O", 0.7349, 0.473, 0.6704], ["Si", 0.6996, 0.5871, 0.686], ["B", 0.8285, 0.1637, 0.9386], ["O", 0.6661, 0.3361, 0.9635], ["O", 0.1939, 0.8569, 0.9653], ["O", 0.132, 0.3745, 0.6183], ["O", 0.2849, 0.8435, 0.8777], ["Si", 0.9887, 0.8251, 0.7137], ["O", 0.3267, 0.8161, 0.6669], ["Si", 0.4465, 0.3205, 0.7626], ["O", 0.1782, 0.4925, 0.9202], ["O", 0.7848, 0.4689, 0.8142], ["O", 0.0217, 0.0312, 0.9629], ["O", 0.6661, 0.8178, 0.6168], ["O", 0.5693, 0.1957, 0.6591], ["Si", 0.0672, 0.8817, 0.8201], ["O", 0.1686, 0.3622, 0.9673], ["O", 0.011, 0.5272, 0.6174], ["O", 0.9881, 0.8183, 0.7481], ["Si", 0.6521, 0.6713, 0.9513], ["O", 0.7988, 0.6728, 0.9638], ["O", 0.1931, 0.8331, 0.6189], ["Si", 0.8773, 0.7037, 0.7712], ["O", 0.0138, 0.4475, 0.8172], ["O", 0.4822, 0.0033, 0.9656], ["B", 0.7042, 0.0026, 0.7411], ["O", 0.863, 0.1457, 0.6188], ["O", 0.4826, 0.4858, 0.7651], ["Si", 0.7102, 0.3404, 0.9304], ["O", 0.0476, 0.6428, 0.8502], ["O", 0.9147, 0.1926, 0.8298], ["O", 0.0071, 0.9418, 0.9103], ["O", 0.2658, 0.3806, 0.7026], ["O", 0.5231, 0.5291, 0.6177], ["O", 0.7937, 0.9731, 0.7259], ["O", 0.0902, 0.204, 0.6578], ["Si", 0.0211, 0.0762, 0.9296], ["O", 0.1135, 0.3636, 0.8729], ["O", 0.5587, 0.5172, 0.7062], ["O", 0.8223, 0.2902, 0.7807]]}, "structure_after_r2scan": {"lattice_angstrom": [[9.228, 5.328, 0.0], [-9.228, 5.328, 0.0], [0.0, 0.0, 46.923]], "sites_fractional": [["Si", 0.0017, 0.5051, 0.5826], ["Si", 0.1702, 0.8331, 0.5841], ["Si", 0.9998, 0.9981, 0.585], ["Si", 0.1601, 0.3404, 0.5853], ["Si", 0.3342, 0.6678, 0.5834], ["Si", 0.3384, 0.1684, 0.5862], ["Si", 0.5014, 0.5014, 0.583], ["Si", 0.6662, 0.8312, 0.5821], ["Si", 0.4976, 0.9961, 0.5846], ["Si", 0.6716, 0.3375, 0.5841], ["Si", 0.8313, 0.6672, 0.5831], ["Si", 0.8374, 0.1606, 0.5846], ["C", 0.1687, 0.6679, 0.5696], ["C", 0.3344, 0.0023, 0.5709], ["C", 0.1682, 0.1707, 0.5739], ["C", 0.3321, 0.4995, 0.5714], ["C", 0.5008, 0.8336, 0.57], ["C", 0.5016, 0.3335, 0.5713], ["C", 0.6662, 0.666, 0.5686], ["C", 0.8346, 0.997, 0.57], ["C", 0.6683, 0.1649, 0.5732], ["C", 0.835, 0.503, 0.5701], ["C", 0.0027, 0.8337, 0.5718], ["C", 0.9949, 0.3329, 0.5701], ["Si", 0.1671, 0.6671, 0.53], ["Si", 0.3335, 0.0007, 0.5307], ["Si", 0.1672, 0.1678, 0.5316], ["Si", 0.3328, 0.4998, 0.5307], ["Si", 0.5, 0.8334, 0.5301], ["Si", 0.5, 0.3331, 0.5308], ["Si", 0.6666, 0.6664, 0.5295], ["Si", 0.8336, 0.9995, 0.5302], ["Si", 0.667, 0.166, 0.5312], ["Si", 0.8336, 0.5007, 0.5301], ["Si", 0.0007, 0.8335, 0.5308], ["Si", 0.9986, 0.3329, 0.5303], ["C", 0.1667, 0.5, 0.5171], ["C", 0.3333, 0.8333, 0.5171], ["C", 0.1667, 1.0, 0.5171], ["C", 0.3333, 0.3333, 0.5171], ["C", 0.5, 0.6667, 0.5171], ["C", 0.5, 0.1667, 0.5171], ["C", 0.6667, 0.5, 0.5171], ["C", 0.8333, 0.8333, 0.5171], ["C", 0.6667, 1.0, 0.5171], ["C", 0.8333, 0.3333, 0.5171], ["C", 0.0, 0.6667, 0.5171], ["C", 0.0, 0.1667, 0.5171], ["Si", 0.1667, 0.5, 0.4767], ["Si", 0.3333, 0.8333, 0.4767], ["Si", 0.1667, 1.0, 0.4767], ["Si", 0.3333, 0.3333, 0.4767], ["Si", 0.5, 0.6667, 0.4767], ["Si", 0.5, 0.1667, 0.4767], ["Si", 0.6667, 0.5, 0.4767], ["Si", 0.8333, 0.8333, 0.4767], ["Si", 0.6667, 1.0, 0.4767], ["Si", 0.8333, 0.3333, 0.4767], ["Si", 0.0, 0.6667, 0.4767], ["Si", 0.0, 0.1667, 0.4767], ["C", 0.1667, 0.6667, 0.4633], ["C", 0.3333, 0.0, 0.4633], ["C", 0.1667, 0.1667, 0.4633], ["C", 0.3333, 0.5, 0.4633], ["C", 0.5, 0.8333, 0.4633], ["C", 0.5, 0.3333, 0.4633], ["C", 0.6667, 0.6667, 0.4633], ["C", 0.8333, 0.0, 0.4633], ["C", 0.6667, 0.1667, 0.4633], ["C", 0.8333, 0.5, 0.4633], ["C", 0.0, 0.8333, 0.4633], ["C", 0.0, 0.3333, 0.4633], ["Si", 0.1667, 0.6667, 0.423], ["Si", 0.3333, 0.0, 0.423], ["Si", 0.1667, 0.1667, 0.423], ["Si", 0.3333, 0.5, 0.423], ["Si", 0.5, 0.8333, 0.423], ["Si", 0.5, 0.3333, 0.423], ["Si", 0.6667, 0.6667, 0.423], ["Si", 0.8333, 0.0, 0.423], ["Si", 0.6667, 0.1667, 0.423], ["Si", 0.8333, 0.5, 0.423], ["Si", 0.0, 0.8333, 0.423], ["Si", 0.0, 0.3333, 0.423], ["C", 1.0, 0.5, 0.4097], ["C", 0.1667, 0.8333, 0.4097], ["C", 0.0, 0.0, 0.4097], ["C", 0.1667, 0.3333, 0.4097], ["C", 0.3333, 0.6667, 0.4097], ["C", 0.3333, 0.1667, 0.4097], ["C", 0.5, 0.5, 0.4097], ["C", 0.6667, 0.8333, 0.4097], ["C", 0.5, 1.0, 0.4097], ["C", 0.6667, 0.3333, 0.4097], ["C", 0.8333, 0.6667, 0.4097], ["C", 0.8333, 0.1667, 0.4097], ["Si", 1.0, 0.5, 0.3694], ["Si", 0.1667, 0.8333, 0.3694], ["Si", 0.0, 0.0, 0.3694], ["Si", 0.1667, 0.3333, 0.3694], ["Si", 0.3333, 0.6667, 0.3694], ["Si", 0.3333, 0.1667, 0.3694], ["Si", 0.5, 0.5, 0.3694], ["Si", 0.6667, 0.8333, 0.3694], ["Si", 0.5, 1.0, 0.3694], ["Si", 0.6667, 0.3333, 0.3694], ["Si", 0.8333, 0.6667, 0.3694], ["Si", 0.8333, 0.1667, 0.3694], ["C", 0.1667, 0.6667, 0.3559], ["C", 0.3333, 0.0, 0.3559], ["C", 0.1667, 0.1667, 0.3559], ["C", 0.3333, 0.5, 0.3559], ["C", 0.5, 0.8333, 0.3559], ["C", 0.5, 0.3333, 0.3559], ["C", 0.6667, 0.6667, 0.3559], ["C", 0.8333, 0.0, 0.3559], ["C", 0.6667, 0.1667, 0.3559], ["C", 0.8333, 0.5, 0.3559], ["C", 0.0, 0.8333, 0.3559], ["C", 0.0, 0.3333, 0.3559], ["H", 0.1667, 0.6667, 0.3331], ["H", 0.3333, 0.0, 0.3331], ["H", 0.1667, 0.1667, 0.3331], ["H", 0.3333, 0.5, 0.3331], ["H", 0.5, 0.8333, 0.3331], ["H", 0.5, 0.3333, 0.3331], ["H", 0.6667, 0.6667, 0.3331], ["H", 0.8333, 0.0, 0.3331], ["H", 0.6667, 0.1667, 0.3331], ["H", 0.8333, 0.5, 0.3331], ["H", 0.0, 0.8333, 0.3331], ["H", 0.0, 0.3333, 0.3331], ["Si", 0.0014, 0.5001, 0.0003], ["Si", 0.168, 0.8341, 0.0003], ["Si", 0.0021, 0.0043, 0.998], ["Si", 0.1668, 0.3354, 0.0017], ["Si", 0.3316, 0.6656, 0.0006], ["Si", 0.3332, 0.163, 0.9995], ["Si", 0.4996, 0.5016, 0.0007], ["Si", 0.6656, 0.8317, 0.0003], ["Si", 0.4979, 1.0, 0.0005], ["Si", 0.6662, 0.3328, 0.9987], ["Si", 0.8279, 0.6677, 0.9985], ["Si", 0.8334, 0.1666, 0.0013], ["C", 0.1658, 0.6674, 0.0138], ["C", 0.3327, 0.9996, 0.0147], ["C", 0.168, 0.1675, 0.0125], ["C", 0.3342, 0.5009, 0.0144], ["C", 0.4995, 0.8335, 0.0127], ["C", 0.4993, 0.3326, 0.0121], ["C", 0.6657, 0.6666, 0.0146], ["C", 0.8338, 0.999, 0.0128], ["C", 0.6656, 0.167, 0.013], ["C", 0.8331, 0.5013, 0.0114], ["C", 0.9986, 0.8341, 0.0112], ["C", 0.9986, 0.3331, 0.0145], ["Si", 0.1665, 0.667, 0.0538], ["Si", 0.3332, 1.0, 0.054], ["Si", 0.1669, 0.1666, 0.0533], ["Si", 0.3339, 0.5004, 0.054], ["Si", 0.4997, 0.8332, 0.0534], ["Si", 0.4997, 0.3329, 0.0531], ["Si", 0.6667, 0.6667, 0.054], ["Si", 0.8337, 0.9994, 0.0533], ["Si", 0.6661, 0.1669, 0.0535], ["Si", 0.8333, 0.5004, 0.0529], ["Si", 0.9993, 0.8335, 0.0528], ["Si", 0.9996, 0.3334, 0.0541], ["C", 0.1667, 0.5, 0.067], ["C", 0.3333, 0.8333, 0.067], ["C", 0.1667, 1.0, 0.067], ["C", 0.3333, 0.3333, 0.067], ["C", 0.5, 0.6667, 0.067], ["C", 0.5, 0.1667, 0.067], ["C", 0.6667, 0.5, 0.067], ["C", 0.8333, 0.8333, 0.067], ["C", 0.6667, 1.0, 0.067], ["C", 0.8333, 0.3333, 0.067], ["C", 0.0, 0.6667, 0.067], ["C", 0.0, 0.1667, 0.067], ["Si", 0.1667, 0.5, 0.1073], ["Si", 0.3333, 0.8333, 0.1073], ["Si", 0.1667, 1.0, 0.1073], ["Si", 0.3333, 0.3333, 0.1073], ["Si", 0.5, 0.6667, 0.1073], ["Si", 0.5, 0.1667, 0.1073], ["Si", 0.6667, 0.5, 0.1073], ["Si", 0.8333, 0.8333, 0.1073], ["Si", 0.6667, 1.0, 0.1073], ["Si", 0.8333, 0.3333, 0.1073], ["Si", 0.0, 0.6667, 0.1073], ["Si", 0.0, 0.1667, 0.1073], ["C", 0.1667, 0.6667, 0.1208], ["C", 0.3333, 0.0, 0.1208], ["C", 0.1667, 0.1667, 0.1208], ["C", 0.3333, 0.5, 0.1208], ["C", 0.5, 0.8333, 0.1208], ["C", 0.5, 0.3333, 0.1208], ["C", 0.6667, 0.6667, 0.1208], ["C", 0.8333, 0.0, 0.1208], ["C", 0.6667, 0.1667, 0.1208], ["C", 0.8333, 0.5, 0.1208], ["C", 0.0, 0.8333, 0.1208], ["C", 0.0, 0.3333, 0.1208], ["Si", 0.1667, 0.6667, 0.161], ["Si", 0.3333, 0.0, 0.161], ["Si", 0.1667, 0.1667, 0.161], ["Si", 0.3333, 0.5, 0.161], ["Si", 0.5, 0.8333, 0.161], ["Si", 0.5, 0.3333, 0.161], ["Si", 0.6667, 0.6667, 0.161], ["Si", 0.8333, 0.0, 0.161], ["Si", 0.6667, 0.1667, 0.161], ["Si", 0.8333, 0.5, 0.161], ["Si", 0.0, 0.8333, 0.161], ["Si", 0.0, 0.3333, 0.161], ["C", 1.0, 0.5, 0.1743], ["C", 0.1667, 0.8333, 0.1743], ["C", 0.0, 0.0, 0.1743], ["C", 0.1667, 0.3333, 0.1743], ["C", 0.3333, 0.6667, 0.1743], ["C", 0.3333, 0.1667, 0.1743], ["C", 0.5, 0.5, 0.1743], ["C", 0.6667, 0.8333, 0.1743], ["C", 0.5, 1.0, 0.1743], ["C", 0.6667, 0.3333, 0.1743], ["C", 0.8333, 0.6667, 0.1743], ["C", 0.8333, 0.1667, 0.1743], ["Si", 1.0, 0.5, 0.2146], ["Si", 0.1667, 0.8333, 0.2146], ["Si", 0.0, 0.0, 0.2146], ["Si", 0.1667, 0.3333, 0.2146], ["Si", 0.3333, 0.6667, 0.2146], ["Si", 0.3333, 0.1667, 0.2146], ["Si", 0.5, 0.5, 0.2146], ["Si", 0.6667, 0.8333, 0.2146], ["Si", 0.5, 1.0, 0.2146], ["Si", 0.6667, 0.3333, 0.2146], ["Si", 0.8333, 0.6667, 0.2146], ["Si", 0.8333, 0.1667, 0.2146], ["C", 0.1667, 0.6667, 0.2281], ["C", 0.3333, 0.0, 0.2281], ["C", 0.1667, 0.1667, 0.2281], ["C", 0.3333, 0.5, 0.2281], ["C", 0.5, 0.8333, 0.2281], ["C", 0.5, 0.3333, 0.2281], ["C", 0.6667, 0.6667, 0.2281], ["C", 0.8333, 0.0, 0.2281], ["C", 0.6667, 0.1667, 0.2281], ["C", 0.8333, 0.5, 0.2281], ["C", 0.0, 0.8333, 0.2281], ["C", 0.0, 0.3333, 0.2281], ["H", 0.1667, 0.6667, 0.2509], ["H", 0.3333, 0.0, 0.2509], ["H", 0.1667, 0.1667, 0.2509], ["H", 0.3333, 0.5, 0.2509], ["H", 0.5, 0.8333, 0.2509], ["H", 0.5, 0.3333, 0.2509], ["H", 0.6667, 0.6667, 0.2509], ["H", 0.8333, 0.0, 0.2509], ["H", 0.6667, 0.1667, 0.2509], ["H", 0.8333, 0.5, 0.2509], ["H", 0.0, 0.8333, 0.2509], ["H", 0.0, 0.3333, 0.2509], ["O", 0.1051, 0.7892, 0.6985], ["Si", 0.664, 0.6702, 0.6295], ["O", 0.2196, 0.0131, 0.8789], ["O", 0.063, 0.9949, 0.8052], ["O", 0.0158, 0.9739, 0.7052], ["O", 0.4862, 0.7136, 0.7688], ["O", 0.796, 0.3912, 0.8639], ["O", 0.6878, 0.3588, 0.6182], ["O", 0.4081, 0.3024, 0.6709], ["O", 0.6212, 0.6621, 0.9178], ["O", 0.8208, 0.5145, 0.7617], ["O", 0.8087, 0.4913, 0.916], ["O", 0.5364, 0.8586, 0.8172], ["Si", 0.334, 0.9915, 0.9521], ["O", 0.2855, 0.1973, 0.7804], ["Si", 0.1445, 0.1668, 0.7981], ["O", 0.2992, 0.6648, 0.8392], ["O", 0.4739, 0.9665, 0.6193], ["Si", 0.4057, 0.3566, 0.7028], ["O", 0.9855, 0.2126, 0.7053], ["O", 0.6382, 0.5227, 0.8741], ["Si", 0.1687, 0.499, 0.9535], ["O", 0.978, 0.8347, 0.8528], ["O", 0.3585, 0.1704, 0.6211], ["Si", 0.9403, 0.0799, 0.6411], ["Si", 0.2027, 0.7371, 0.8484], ["Si", 0.4061, 0.1698, 0.6541], ["O", 0.4964, 0.5959, 0.8156], ["O", 0.8079, 0.669, 0.6176], ["O", 0.513, 0.5223, 0.9658], ["O", 0.8295, 0.6883, 0.7047], ["Si", 0.0469, 0.9558, 0.8779], ["Si", 0.4668, 0.7045, 0.8354], ["O", 0.8642, 0.3253, 0.6531], ["B", 0.4597, 0.9562, 0.7379], ["O", 0.6978, 0.9759, 0.7707], ["O", 0.7182, 0.6866, 0.777], ["Si", 0.9067, 0.0374, 0.7007], ["O", 0.2037, 0.8546, 0.8257], ["Si", 0.2718, 0.8916, 0.6892], ["O", 0.333, 0.1359, 0.9646], ["Si", 0.9347, 0.2652, 0.8009], ["O", 0.8369, 0.168, 0.9672], ["Si", 0.5388, 0.5834, 0.8882], ["O", 0.3756, 0.4507, 0.8943], ["O", 0.8381, 0.9952, 0.6683], ["Si", 0.0469, 0.2134, 0.8501], ["Si", 0.7066, 0.4291, 0.8869], ["O", 0.5687, 0.2811, 0.774], ["Si", 0.1193, 0.3152, 0.6842], ["O", 0.9502, 0.7173, 0.8015], ["Si", 0.2033, 0.368, 0.9015], ["O", 0.3354, 0.9763, 0.9184], ["O", 0.6594, 0.812, 0.9654], ["Si", 0.7402, 0.3723, 0.7823], ["O", 0.6628, 0.6716, 0.6632], ["O", 0.3325, 0.683, 0.6184], ["O", 0.5327, 0.7002, 0.8665], ["O", 0.3988, 0.2533, 0.7291], ["B", 0.2752, 0.936, 0.892], ["O", 0.0241, 0.4991, 0.9653], ["O", 0.8705, 0.076, 0.924], ["O", 0.9895, 0.9917, 0.62], ["Si", 0.7176, 0.3347, 0.6509], ["Si", 0.3309, 0.8223, 0.6323], ["O", 0.3557, 0.9388, 0.7192], ["Si", 0.5341, 0.8716, 0.7827], ["O", 0.1823, 0.2498, 0.8287], ["O", 0.3103, 0.6441, 0.9657], ["O", 0.1206, 0.4533, 0.669], ["O", 0.5826, 0.288, 0.9053], ["O", 0.5957, 0.0023, 0.7272], ["Si", 0.9011, 0.4701, 0.8365], ["O", 0.0037, 0.0723, 0.8683], ["O", 0.1515, 0.2146, 0.9182], ["Si", 0.5452, 0.6124, 0.7821], ["O", 0.767, 0.2233, 0.9242], ["Si", 0.0305, 0.4137, 0.6391], ["O", 0.2885, 0.0266, 0.6706], ["O", 0.4308, 0.9231, 0.7666], ["O", 0.0416, 0.2242, 0.7828], ["O", 0.7329, 0.4658, 0.6706], ["Si", 0.6956, 0.5786, 0.6861], ["B", 0.8224, 0.1534, 0.9386], ["O", 0.6647, 0.3315, 0.9637], ["O", 0.1914, 0.8508, 0.9656], ["O", 0.1316, 0.3691, 0.6186], ["O", 0.2667, 0.8171, 0.879], ["Si", 0.9852, 0.8144, 0.7145], ["O", 0.3236, 0.8093, 0.6666], ["Si", 0.4319, 0.2956, 0.7627], ["O", 0.1723, 0.4795, 0.9199], ["O", 0.7695, 0.4406, 0.8142], ["O", 0.016, 0.0225, 0.9632], ["O", 0.6651, 0.8138, 0.617], ["O", 0.5669, 0.1893, 0.6593], ["Si", 0.0513, 0.8547, 0.8211], ["O", 0.1673, 0.3573, 0.9673], ["O", 0.0102, 0.5212, 0.6177], ["O", 0.9776, 0.796, 0.7489], ["Si", 0.6501, 0.6661, 0.9515], ["O", 0.7968, 0.6683, 0.9638], ["O", 0.192, 0.8294, 0.6189], ["Si", 0.8649, 0.6793, 0.7715], ["O", 0.9993, 0.422, 0.8172], ["O", 0.4797, 0.9989, 0.9655], ["B", 0.6989, 0.9863, 0.7415], ["O", 0.8615, 0.1417, 0.6192], ["O", 0.4663, 0.4595, 0.7664], ["Si", 0.7055, 0.3308, 0.9308], ["O", 0.0325, 0.6149, 0.8508], ["O", 0.9031, 0.1698, 0.8304], ["O", 0.9953, 0.925, 0.9111], ["O", 0.2649, 0.3756, 0.7028], ["O", 0.5205, 0.5251, 0.6177], ["O", 0.7933, 0.9652, 0.7262], ["O", 0.0883, 0.1995, 0.658], ["Si", 0.0126, 0.0625, 0.93], ["O", 0.1076, 0.3443, 0.8729], ["O", 0.5572, 0.5051, 0.707], ["O", 0.8077, 0.2633, 0.7809]]}, "definitions": "The barrier for holes is the channel's valence edge less the insulator's, and that for electrons is the insulator's conduction edge less the channel's. By our own rule, the glass's valence edge passes over one filled level for every 20 anions, which in oxides usually puts it 0.2 to 0.7 eV under the highest, and with nitrogen can put it further. Its conduction edge passes over up to as many empty levels that are spread over fewer than ten atoms.", "run_times": ["r²SCAN and HSE06 on the channel's crystal (8 atoms): 8 s on 16 vCPUs (Intel Xeon).", "melt, quench and vibrations of the glass with PET-MAD, 6 runs (118 atoms): 2,269 to 2,342 s each on 4 vCPUs (AMD EPYC).", "r²SCAN relaxation of the glass in the DFT code, 6 runs (118 atoms): 123 to 298 s each on 16 vCPUs (AMD EPYC).", "levels of the glass in the DFT code, once with HSE06 and twice with dielectric-dependent PBE0, 6 runs (118 atoms): 240 to 403 s each on 16 vCPUs (AMD EPYC, Intel Xeon).", "melt and quench of the insulator on the channel with PET-MAD, 10 runs (289 atoms): 617 to 1,754 s each on 16 vCPUs (AMD EPYC, Intel Xeon).", "r²SCAN relaxation of the stack in the DFT code, 10 runs (385 atoms): 186 to 475 s each on 16 vCPUs (Intel Xeon)."]}